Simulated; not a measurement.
{"formula": "(VO)2F4·3H2O", "space_group": "C2/c", "property": "dielectric response", "method": {"name": "r²SCAN+U+rVV10 (U = 1 eV on V) finite displacements for the vibrations and the Born charges, by forces and Berry phases, and HSE06 perturbation theory for the electronic permittivity, at 0 K, in its magnetic order", "program": "dft", "known_error": "In our tests of this method on magnetic insulators in which HSE06 gave a value, most of them with a U, the electronic permittivity was typically 5% from the measured one (12 crystals, whose mean errors reached 10%), and the static one typically 7% (15, many measured at room temperature, whose mean errors reached 21%), but no tested crystal was molecular or hydrogen-bonded or was made of layers or chains."}, "notes": ["Perturbation theory here doesn't take r²SCAN with spin, so the electronic permittivity is HSE06's, on the same structure.", "Harmonic stretches of bonds to H lie several per cent above the real ones.", "Any group that turns in the real crystal, and would add to the static permittivity, is held here in one orientation.", "The indices and the reflectance, at normal incidence, hold well below the gap and above the vibrations, and the polarisability is by Clausius and Mossotti's relation. A single permittivity is a mean over directions, and the single index and the reflectance follow from the mean electronic permittivity. The principal indices are listed lowest first, and the birefringence is their spread.", "Tensors have x along a and y in the plane of a and b, and a Born tensor is that of the atom at its site's listed position, with a row for each direction of the field. An element's sites are numbered in the structure's order.", "The listed frequencies are harmonic, at Γ and transverse, with each degenerate set given once. Stability away from Γ wasn't calculated.", "The remaining notes are on the crystal's structure and ground state.", "r²SCAN+U+rVV10 can choose the wrong magnetic order, or give one to a crystal that really has none.", "A U can give moments to a compound with one d electron that really has none, as it does the metal SrVO₃, and VO₂, whose ions really pair."], "values": {"static_permittivity": 5.65, "electronic_permittivity": 2.5, "ionic_permittivity": 3.15, "refractive_index": 1.58, "principal_refractive_indices": [1.549, 1.579, 1.612], "birefringence": 0.063, "reflectance_below_the_gap": 0.051, "electronic_polarisability_Å3_per_formula_unit": 12.4, "static_permittivity_tensor": [[5.06, 0, 0.22], [0, 6.08, 0], [0.22, 0, 5.8]], "electronic_permittivity_tensor": [[2.55, 0, -0.08], [0, 2.49, 0], [-0.08, 0, 2.45]], "born_charges_e": [{"site": "V", "mean": 3.35, "tensor": [[3.3, -0.23, -0.21], [0.07, 3.3, 0.14], [-0.29, 0.11, 3.46]]}, {"site": "O1", "mean": -1.23, "tensor": [[-1.32, 0, -0.12], [0, -1.1, 0], [-0.15, 0, -1.27]]}, {"site": "O2", "mean": -1.23, "tensor": [[-1.7, 0.74, 0.41], [0.5, -1.15, -0.21], [0.44, -0.31, -0.85]]}, {"site": "O3", "mean": -1.17, "tensor": [[-0.92, -0.07, -0.35], [-0.07, -1.25, 0.07], [-0.34, 0.09, -1.34]]}, {"site": "H1", "mean": 0.65, "tensor": [[0.79, 0.44, -0.18], [0.26, 0.75, -0.13], [-0.14, -0.18, 0.41]]}, {"site": "H2", "mean": 0.75, "tensor": [[0.69, 0.26, 0.4], [0.2, 0.49, 0.44], [0.38, 0.57, 1.08]]}, {"site": "H3", "mean": 0.62, "tensor": [[0.49, 0.24, -0.05], [0.38, 1.04, 0.08], [-0.08, -0.01, 0.34]]}, {"site": "F1", "mean": -1.22, "tensor": [[-1.19, 0.05, 0.46], [0.22, -1.26, 0.27], [0.51, 0.32, -1.21]]}, {"site": "F2", "mean": -1.14, "tensor": [[-0.8, -0.41, -0.44], [-0.33, -1.37, -0.79], [-0.4, -0.7, -1.25]]}], "infrared_active_frequencies_cm-1": [92, 117, 128, 140, 154, 160, 180, 198, 205, 212, 221, 248, 267, 268, 274, 287, 287, 302, 316, 339, 355, 380, 412, 457, 460, 508, 512, 519, 576, 577, 627, 660, 758, 827, 839, 962, 985, 1025, 1034, 1598, 1600, 1655, 3008, 3127, 3490, 3491, 3497, 3511], "permittivity_that_each_adds": [0.0, 0.06, 0.13, 0.02, 0.06, 0.01, 0.02, 0.14, 0.22, 0.04, 0.0, 0.06, 0.26, 0.11, 0.2, 0.13, 0.31, 0.18, 0.02, 0.0, 0.04, 0.01, 0.02, 0.0, 0.23, 0.16, 0.06, 0.08, 0.13, 0.0, 0.06, 0.04, 0.08, 0.03, 0.01, 0.05, 0.0, 0.06, 0.03, 0.0, 0.01, 0.01, 0.05, 0.01, 0.02, 0.02, 0.0, 0.0], "other_optical_frequencies_cm-1": [60, 77, 127, 132, 147, 148, 155, 158, 179, 185, 186, 197, 216, 219, 224, 268, 282, 298, 300, 317, 331, 343, 352, 371, 385, 422, 457, 486, 509, 513, 517, 581, 585, 634, 638, 771, 857, 864, 974, 989, 1038, 1048, 1598, 1600, 1656, 3024, 3089, 3490, 3494, 3500, 3513], "highest_polar_longitudinal_frequency_cm-1": 3547}, "structure": {"cell": {"a": 14.178, "b": 4.8, "c": 9.439, "beta": 103.13}, "sites": [["V", "8f", 0.1822, 0.1976, 0.1195], ["O", "4e", 0, 0.795, 0.25], ["O", "8f", 0.0956, 0.3474, 0.1704], ["O", "8f", 0.1031, 0.0642, 0.4743], ["H", "8f", 0.0433, 0.3326, 0.7141], ["H", "8f", 0.0633, -0.0187, 0.383], ["H", "8f", 0.1332, 0.2382, 0.4536], ["F", "8f", 0.1983, 0.4562, 0.9672], ["F", "8f", 0.2085, 0.1252, 0.7446]], "relaxed_in": "r²SCAN+U+rVV10 (U = 1 eV on V)", "starting_structure": "a measured one from the Crystallography Open Database"}, "ground_state": {"method": "r²SCAN+U+rVV10", "program": "dft", "energy_above_hull_meV_per_atom": 0, "magnetic_order": "antiferromagnetic"}, "notes_on_the_results": {"notes": ["Light that passes straight through the layers has indices of 1.577 and 1.579, which differ by 0.002.", "For a field straight across the layers the static permittivity is 5.19. Of the 3.15 that the ions add to the mean permittivity, 0.31 comes from the vibration at 287 cm⁻¹ (kinetic energy 75% F and 16% V) and 0.26 from that at 267 cm⁻¹ (48% O, 35% F and 13% V). The lowest vibration that adds 0.1 or more is at 128 cm⁻¹ (57% O, 25% F and 14% V), and adds 0.13. The polar vibrations' mean frequency, weighted by what each adds and taken over inverse squares, is 272 cm⁻¹. That leaves out those under 128 cm⁻¹, which together add only 0.06.", "The lowest optical vibration's kinetic energy is 44% F, 27% O and 27% V, and the highest one's 95% H.", "The structure's symmetry forbids piezoelectricity.", "For comparison, the crystal was relaxed again and calculated wholly in PBEsol, with a U of 2.4 eV on V, without dispersion forces. Its volume there is 2.5% larger. Its gap on the k-mesh is then 2.64 eV. That gives a mean electronic permittivity of 2.72 and a static one of 6.29, with the lowest vibration at 59 cm⁻¹. That relaxation, and any run in PBEsol with phonons or Berry phases, count in this record's times, but not in its values.", "The remaining notes are on the crystal's structure and ground state.", "Its volume ends 6% smaller than in the measured structure from which it began. The calculation leaves out thermal and zero-point expansion."]}, "run_times": {"this_property": ["r²SCAN+U+rVV10 finite-difference Γ-point phonons with their ground state (34 atoms, 60 k-points, spin-polarised): 36 min on 16 vCPUs (Intel Xeon).", "r²SCAN+U+rVV10 single point with Berry-phase polarisation, 52 runs (34 atoms, 108 k-points, spin-polarised): 23 s to 2.6 min each on 16 vCPUs, summing to 42 min.", "HSE06 single point (34 atoms, 16 k-points, spin-polarised): 2.8 min on 16 vCPUs (AMD EPYC).", "HSE06 DFPT permittivity and Born charges with their ground state (34 atoms, 16 k-points, further k-points of its own for the field's response, spin-polarised): 7.8 min on 32 vCPUs (Intel Xeon).", "PBEsol+U single point, 2 runs (34 atoms, 30 k-points, spin-polarised): 7 s each on 16 vCPUs (AMD EPYC).", "PBEsol+U search for the lowest filling of the orbitals (34 atoms, 9 k-points, spin-polarised, light settings): 10 s on 4 vCPUs (AMD EPYC).", "PBEsol+U relaxation, 2 runs (34 atoms, spin-polarised): 24 s (30 k-points, 10 steps) and 41 s (120 k-points, 2 steps) on 16 vCPUs.", "PBEsol+U single point with band energies, 2 runs (34 atoms, 120 k-points, spin-polarised): 29 s (bands at 98 k-points) and 44 s (bands at 147 k-points) on 16 vCPUs (AMD EPYC).", "PBEsol+U DFPT Γ-point phonons, permittivity and Born charges with their ground state (34 atoms, 60 k-points, further k-points of its own for the field's response, spin-polarised): 5.7 min on 16 vCPUs (Intel Xeon).", "Together these used 28 vCPU-hours."]}}